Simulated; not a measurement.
{"formula": "Cs2AgNbS4", "space_group": "Fddd", "property": "effective masses", "method": {"name": "r²SCAN+rVV10 without spin–orbit coupling or phonons, as the bare bands' conductivity masses, averaged over each edge's carriers at 300 K", "program": "The DFT code and BoltzTraP2 26.3.1", "known_error": "In our tests against HSE06 with spin–orbit coupling, r²SCAN's mean masses were 8% off for the electrons of 12 semiconductors and 13% off for the holes of nine, which were mostly too light."}, "notes": ["A carrier's mass is the harmonic mean over directions.", "The distance to the next band is the least at one k-point, among the states within 0.1 eV of the edge.", "A density-of-states mass gives the effective density of states at 300 K, and can lie under the conductivity mass where a band isn't parabolic.", "Coordinates of k are in the reciprocal axes of the conventional cell.", "The remaining notes are on the crystal's structure and ground state.", "A crystal with this formula and space group has been made, but this one began from another, predicted structure, and needn't have the same arrangement of atoms.", "r²SCAN+rVV10 puts Cu's and Ag's filled d levels too high, so such a compound's gap is typically 0.6 to 1.1 eV too narrow, and can close."], "values": {"electron_mass_mₑ": 2.1, "electron_masses_by_direction_mₑ": {"along c": 2.0, "along b": 2.1, "along a": 2.2}, "electron_density_of_states_mass_mₑ": 1.9, "effective_density_of_conduction_states_at_300_K_per_cm3": 6.5e+19, "conduction_bottom_at": "Γ", "distance_to_the_next_conduction_band_eV": 0.05, "hole_mass_mₑ": 1.7, "hole_masses_by_direction_mₑ": {"along a": 0.98, "along c": 1.8, "along b": 5.9}, "hole_density_of_states_mass_mₑ": 2.9, "effective_density_of_valence_states_at_300_K_per_cm3": 1.2e+20, "valence_top_at": "near k = (0.53, 0, 0)", "distance_to_the_next_valence_band_eV": 0.17}, "structure": {"origin_choice": 2, "cell": {"a": 5.901, "b": 13.972, "c": 24.26}, "sites": [["Cs", "16g", 0.125, 0.125, 0.3005], ["Ag", "8a", 0.125, 0.125, 0.125], ["Nb", "8b", 0.125, 0.125, 0.625], ["S", "32h", 0.0942, 0.2771, 0.8207]], "relaxed_in": "r²SCAN+rVV10", "starting_structure": "a calculated one from the Alexandria database"}, "ground_state": {"method": "r²SCAN+rVV10", "program": "dft", "energy_above_hull_meV_per_atom": 12, "magnetic_order": "none"}, "notes_on_the_results": {"notes": ["The remaining notes are on the crystal's structure and ground state.", "The crystal lies 12 meV per atom above another structure of this formula, a measured one (COD 4027803) in space group Fddd too but with its atoms arranged differently."]}, "run_times": {"this_property": ["r²SCAN+rVV10 single point with band energies, 5 runs (16 atoms, 20 k-points): from 13 s (bands at 37 k-points) to 67 s (bands at 187 k-points) on 16 vCPUs (Intel Xeon), summing to 3.2 min.", "BoltzTraP2, band interpolation and Boltzmann transport (16 atoms, 8 bands, 250 irreducible k-points): 5 s on 4 vCPUs (AMD EPYC).", "Together these used 51 vCPU-minutes."]}}